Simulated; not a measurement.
{"formula": "ZrCl", "space_group": "R-3m", "property": "one free layer's structure and bands, and the energy to peel it off the crystal", "method": {"name": "r²SCAN+rVV10", "program": "dft", "known_error": "In our tests its exfoliation energies lay within the wide scatter of measurements for three crystals and 35% under the one measurement for a fourth, and of gapless layers only graphene has been compared, whose work function it put 0.3 eV too low."}, "notes": ["The layer's values leave out spin–orbit coupling.", "The shortest contact between the crystal's layers is Cl–Cl.", "The layer was relaxed with about 14 Å of vacuum between its images, keeping its symmetry, and wasn't tested for distortions or unstable vibrations. Its cell is converged to about 0.3% by its stress, with any steps made between relaxations in fixed cells.", "The space group and the ground state are the bulk crystal's, as are the sizes of the errors in the later notes, though their warnings about the method hold for the layer too."], "caution": "Some of these results are doubtful; see the notes after them.", "values": {"exfoliation_energy_meV_per_Å2": 16.9, "exfoliation_energy_meV_per_atom": 43, "layer_band_gap_eV": 0.0, "layer_band_overlap_eV": 0.21, "layer_work_function_eV": 3.8, "layer_magnetic_order": "none", "layer_thickness_between_outermost_nuclei_Å": 5.85, "layer_strain_when_freed_percent": 0.0, "layer_spacing_in_the_crystal_Å": 8.88, "shortest_contact_between_layers_Å": 3.63}, "structure": {"free_layer": {"layer_group_in_its_standard_setting": "p-3m1", "cell": {"a": 3.428, "b": 3.428, "gamma": 120.0}, "columns": ["element", "x", "y", "height_Å"], "atoms": [["Zr", 0.6667, 0.3333, -1.186], ["Zr", 0.3333, 0.6667, 1.186], ["Cl", 0.0, 0.0, -2.924], ["Cl", 0.0, 0.0, 2.924]], "relaxed_in": "r²SCAN+rVV10"}, "bulk_crystal": {"cell": {"a": 3.428, "c": 26.627}, "sites": [["Zr", "6c", 0, 0, 0.1222], ["Cl", "6c", 0, 0, 0.3904]], "relaxed_in": "r²SCAN+rVV10", "starting_structure": "a calculated one from the Materials Project"}}, "ground_state": {"method": "r²SCAN+rVV10", "program": "dft", "energy_above_hull_meV_per_atom": 0, "magnetic_order": "none"}, "notes_on_the_results": {"notes": ["The layer's bands overlap only slightly, and the method makes gaps too narrow, so the real layer may have one."]}, "run_times": {"this_property": ["r²SCAN+rVV10 single point, 7 runs (4 atoms): from 9 s (256 k-points, cell with vacuum) to 28 s (2,048 k-points) on 4 vCPUs (AMD EPYC), summing to 1.7 min.", "r²SCAN+rVV10 single point (4 atoms, 2,048 k-points): 13 s on 16 vCPUs (AMD EPYC).", "r²SCAN+rVV10 relaxation in a fixed cell, 2 runs (4 atoms, 256 k-points, cell with vacuum): 11 s (3 steps) and 11 s (4 steps) on 4 vCPUs (AMD EPYC).", "r²SCAN+rVV10 single point with band energies, 2 runs (4 atoms, 256 k-points, cell with vacuum): 9 s (bands at 168 k-points) and 13 s (bands at 437 k-points) on 16 vCPUs (AMD EPYC).", "r²SCAN+rVV10 single point with band energies (4 atoms, 256 k-points, bands at 48 k-points, cell with vacuum): 10 s on 4 vCPUs (AMD EPYC).", "Together these used 18 vCPU-minutes."]}}